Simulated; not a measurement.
{"formula": "CuZnBr3", "space_group": "C2/m", "property": "spin–orbit splittings at the band edges", "method": {"name": "r²SCAN with spin–orbit coupling", "program": "dft", "known_error": "In our tests on 11 semiconductors with no atom heavier than tellurium, r²SCAN's split-off energies were typically 5% under the measured ones (in Carrier and Wei, arXiv:cond-mat/0403409), while its gaps are usually too narrow, and its spin splittings have had only one test against measurement (Sakano et al., arXiv:1205.3005)."}, "notes": ["The bands, and so the gap, were made self-consistent with spin–orbit coupling, with no atom moved.", "The crystal has an inversion, which with time reversal keeps every level twofold, so no band's spins are split.", "Coordinates of k are in the reciprocal axes of the conventional cell.", "The remaining notes are on the crystal's structure and ground state.", "r²SCAN binds monovalent Cu in halides too weakly against divalent Cu and the metal, by 0.3 to 0.5 eV for each Cu atom in our tests against measurement. So it makes the real CuCl, CuBr and CuI unstable, and halides with less Cu too stable.", "r²SCAN+rVV10 puts Cu's and Ag's filled d levels too high, so such a compound's gap is typically 1 to 2 eV too narrow, and can close."], "structure": {"cell": {"a": 12.989, "b": 3.869, "c": 10.543, "beta": 95.85}, "sites": [["Cu", "4i", 0.1884, 0, 0.3272], ["Zn", "4i", 0.4193, 0, 0.216], ["Br", "4i", 0.1346, 0, 0.9127], ["Br", "4i", 0.3591, 0, 0.4219], ["Br", "4i", 0.3914, 0, 0.7725]], "relaxed_in": "r²SCAN+rVV10", "starting_structure": "a calculated one from the Alexandria database"}, "values": {"r²SCAN_gap_without_the_coupling_eV": 1.73, "r²SCAN_gap_with_the_coupling_eV": 1.72, "valence_top_at": "zone-boundary point k = (1, 0, 0)", "conduction_bottom_at": "Γ", "valence_spin_splitting_meV": 0, "valence_spin_splitting_coefficient_α_eV_Å": 0, "conduction_spin_splitting_meV": 0, "conduction_spin_splitting_coefficient_α_eV_Å": 0}, "ground_state": {"method": "r²SCAN+rVV10", "program": "dft", "energy_above_hull_meV_per_atom": 63, "magnetic_order": "none"}, "notes_on_the_results": {"notes": ["Without the coupling, neither edge is a threefold level that lies clear of the other bands, so no split-off energy is given."]}, "run_times": {"this_property": ["r²SCAN single point, 2 runs (10 atoms): 5 s (40 k-points) and 9 s (160 k-points) on 4 vCPUs (AMD EPYC).", "r²SCAN single point with band energies (10 atoms, 40 k-points, bands at 98 k-points): 9 s on 16 vCPUs (Intel Xeon).", "r²SCAN single point with band energies (10 atoms, 40 k-points, bands at 20 k-points): 7 s on 4 vCPUs (AMD EPYC).", "r²SCAN+SOC single point with band energies (10 atoms, 40 k-points, with a search for the band edges over many further k-points): 16 s on 16 vCPUs (Intel Xeon).", "Together these used 8.1 vCPU-minutes."]}}